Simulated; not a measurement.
{"formula": "Ca2PtIn6", "space_group": "P-3m1", "property": "relaxed structure and formation energy", "method": {"name": "r²SCAN", "program": "dft", "known_error": "On alloys and other crystals with few anions or none in our tests, it missed measured formation enthalpies by 0.05 eV per atom and volumes by 1.5% on average. Its competing phases and elements may have used any of our builds. Put on one zero, their energies agreed within 0.13 meV per atom in nine of ten, but about one magnetic run in fifty ended in another state."}, "notes": ["A learned potential took the relaxation's first steps, and DFT finished it. No distortion of lower symmetry was looked for, except any that an order of spins or orbitals brings, so the crystal may be unstable against one.", "The values with spin–orbit coupling rest on a further run, with no atom moved. All the others leave it out.", "The hull is built from a list of measured and predicted phases of these elements, in the same method. Most of those were relaxed by a learned potential and then loosely by DFT, which in a few left the potential's cell as it was.", "In our tests the cohesive energies of 22 transition metals missed by 0.4 eV per atom on average, and a compound carries its elements' errors in proportion.", "The states at the Fermi level are averaged over about 0.1 eV.", "The formation energy is relative to fcc Ca, fcc Pt and tetragonal In.", "Our list of phases has no other structure of this formula, so none was compared."], "structure": {"cell": {"a": 6.339, "c": 6.413}, "sites": [["Ca", "2d", "1/3", "2/3", 0.1361], ["Pt", "1a", 0, 0, 0], ["In", "6i", 0.172, 0.828, 0.6874]], "relaxed_in": "r²SCAN", "before_relaxation": {"source": "a calculated one from the Alexandria database", "space_group": "P-3m1", "cell": {"a": 6.581, "c": 6.113}, "sites": [["Ca", "2d", "1/3", "2/3", 0.1697], ["Pt", "1a", 0, 0, 0], ["In", "6i", 0.1751, 0.8249, 0.6922]]}}, "values": {"formation_energy_eV_per_atom": -0.494, "energy_above_hull_meV_per_atom": 104, "cohesive_energy_eV_per_atom": 3.19, "band_gap_eV": 0.0, "states_at_fermi_level_per_eV_per_atom": 0.43, "unenhanced_sommerfeld_coefficient_mJ_per_K2_per_mol_of_atoms": 1.01, "density_g_per_cm3": 7.18, "volume_Å3_per_atom": 24.79, "magnetic_order": "none", "formation_energy_with_spin_orbit_eV_per_atom": -0.493, "band_gap_with_spin_orbit_eV": 0.0, "states_at_fermi_level_with_spin_orbit_per_eV_per_atom": 0.43, "dimensions_of_bonding": 3, "is_polar": false, "nearest_neighbours_Å": {"Pt–In": 2.75, "Ca–In": 3.37}, "neighbours": {"Ca": "12 In (6 at 3.37, 3 at 3.38 and 3 at 3.95 Å), 3 Pt at 3.76 Å and 3 Ca at 4.05 Å", "Pt": "6 In at 2.75 Å and 6 Ca at 3.76 Å [distorted icosahedron]", "In": "1 Pt at 2.75 Å, 6 In (2 at 3.06, 2 at 3.07 and 2 at 3.27 Å) and 4 Ca (2 at 3.37, 1 at 3.38 and 1 at 3.95 Å)"}, "lowest_mixture_of_other_formulas": [{"formula": "CaIn2", "space_group": "P6_3/mmc", "share_of_atoms": 0.667, "formation_energy_eV_per_atom": -0.594, "structure_is_from": "the Materials Project"}, {"formula": "PtIn2", "space_group": "Fm-3m", "share_of_atoms": 0.333, "formation_energy_eV_per_atom": -0.608, "structure_is_from": "the Materials Project"}], "energy_above_that_mixture_meV_per_atom": 104}, "notes_on_the_results": {"notes": ["No moments survive from a start with parallel spins."]}, "run_times": {"relaxation_and_ground_state": ["The learned potential PET-MAD, first guess at the structure, which DFT may not use (9 atoms): 10 s on 4 vCPUs (AMD EPYC).", "r²SCAN single point, 4 runs (9 atoms): from 8 s (180 k-points, light settings) to 19 s (486 k-points) on 4 vCPUs (AMD EPYC), summing to 56 s.", "r²SCAN relaxation, 2 runs (9 atoms, 5 steps): 10 s (180 k-points) and 13 s (486 k-points) on 16 vCPUs (AMD EPYC).", "r²SCAN single point with band energies (9 atoms, 180 k-points, bands at 120 k-points): 15 s on 16 vCPUs (AMD EPYC).", "r²SCAN single point with density of states (9 atoms, 5×5×5 k-mesh, 10×10×10 k-mesh for the density of states): 10 s on 16 vCPUs (AMD EPYC).", "r²SCAN+SOC single point with density of states (9 atoms, 5×5×5 k-mesh, 10×10×10 k-mesh for the density of states): 30 s on 16 vCPUs (AMD EPYC).", "Together these used 25 vCPU-minutes."]}}